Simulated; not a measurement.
{"series": "Responses to fields and strains: ZrO2 with n Sr on cation sites and n W on cation sites, in a cell of 32 formula units, stress-free", "what_changes": "the number n", "about": "These values are gathered from the members' own records, and the series may have further members that aren't given here. A pair of members is compared in the methods that have both. The methods disagree on it if two put it in opposite orders, each by more than any stated margin, and it's otherwise too close to tell if one is within that margin. Signs are counted likewise. A percentage is null where the mean size is within the margin. Agreement between methods doesn't show that they're right.", "quantities": [{"quantity": "the polar phase's mean static permittivity", "methods_and_checks": ["DFT, for one domain at 0 K, from structures that the learned potential PET-MAD proposed. Each functional has its own relaxations. Against measurements, the static permittivity of stress-free cells in r²SCAN+rVV10 had errors of −31 to +145% (8 values) in HfO2 and its alloys and −11 to +27% (6 values) in ZrO2 and its alloys."], "members": [{"member": "n = 0 (Zr32O64)", "r²SCAN+rVV10": 25.0, "r²SCAN": 25.8, "PBEsol": 26.4, "LDA": 24.5, "HSE06": 24.8}, {"member": "n = 1 (Zr30SrWO64)", "r²SCAN+rVV10": 26.4, "r²SCAN": 27.8, "PBEsol": 27.7, "LDA": 25.6, "HSE06": 27.0}, {"member": "n = 2 (Zr28Sr2W2O64)", "r²SCAN+rVV10": 28.3, "r²SCAN": 31.3, "PBEsol": 29.4, "LDA": 27.0, "HSE06": 29.7}], "agreement": {"margin": 0.3, "all methods": {"on_each_member's_sign": {"agree": 3, "disagree": 0}, "on_each_pair's_order": {"agree": 3, "disagree": 0}}, "r²SCAN against r²SCAN+rVV10": {"on_each_member's_sign": {"agree": 3, "disagree": 0}, "on_each_pair's_order": {"agree": 3, "disagree": 0}, "mean_difference": 1.73, "mean_absolute_difference_as_percent_of_the_mean_size": 6.5, "mean_absolute_difference_in_changes_between_members_as_percent_of_their_mean_size": 66.7}, "PBEsol against r²SCAN+rVV10": {"on_each_member's_sign": {"agree": 3, "disagree": 0}, "on_each_pair's_order": {"agree": 3, "disagree": 0}, "mean_difference": 1.27, "mean_absolute_difference_as_percent_of_the_mean_size": 4.8, "mean_absolute_difference_in_changes_between_members_as_percent_of_their_mean_size": 9.1}, "LDA against r²SCAN+rVV10": {"on_each_member's_sign": {"agree": 3, "disagree": 0}, "on_each_pair's_order": {"agree": 3, "disagree": 0}, "mean_difference": -0.867, "mean_absolute_difference_as_percent_of_the_mean_size": 3.3, "mean_absolute_difference_in_changes_between_members_as_percent_of_their_mean_size": 24.2}, "HSE06 against r²SCAN+rVV10": {"on_each_member's_sign": {"agree": 3, "disagree": 0}, "on_each_pair's_order": {"agree": 3, "disagree": 0}, "mean_difference": 0.6, "mean_absolute_difference_as_percent_of_the_mean_size": 2.8, "mean_absolute_difference_in_changes_between_members_as_percent_of_their_mean_size": 48.5}}}, {"quantity": "the polar phase's e33, in C/m²", "methods_and_checks": ["DFT, for one domain at 0 K, from structures that the learned potential PET-MAD proposed. Each functional has its own relaxations. Signs are for an axis along the polarisation, as counted from the fluorite structure. This quantity wasn't checked against measurements in HfO2 or ZrO2."], "members": [{"member": "n = 0 (Zr32O64)", "r²SCAN+rVV10": -1.66, "r²SCAN": -1.48, "PBEsol": -1.56, "LDA": -1.78, "HSE06": -1.41}, {"member": "n = 1 (Zr30SrWO64)", "r²SCAN+rVV10": -1.88, "r²SCAN": -1.86, "PBEsol": -1.71, "LDA": -1.9, "HSE06": -1.89}, {"member": "n = 2 (Zr28Sr2W2O64)", "r²SCAN+rVV10": -2.12, "r²SCAN": -2.66, "PBEsol": -1.84, "LDA": -2.02, "HSE06": -1.87}], "agreement": {"margin": 0.015, "all methods": {"on_each_member's_sign": {"agree": 3, "disagree": 0}, "on_each_pair's_order": {"agree": 2, "disagree": 1}}, "r²SCAN against r²SCAN+rVV10": {"on_each_member's_sign": {"agree": 3, "disagree": 0}, "on_each_pair's_order": {"agree": 3, "disagree": 0}, "mean_difference": -0.113, "mean_absolute_difference_as_percent_of_the_mean_size": 13.1, "mean_absolute_difference_in_changes_between_members_as_percent_of_their_mean_size": 156.5}, "PBEsol against r²SCAN+rVV10": {"on_each_member's_sign": {"agree": 3, "disagree": 0}, "on_each_pair's_order": {"agree": 3, "disagree": 0}, "mean_difference": 0.183, "mean_absolute_difference_as_percent_of_the_mean_size": 9.7, "mean_absolute_difference_in_changes_between_members_as_percent_of_their_mean_size": 39.1}, "LDA against r²SCAN+rVV10": {"on_each_member's_sign": {"agree": 3, "disagree": 0}, "on_each_pair's_order": {"agree": 3, "disagree": 0}, "mean_difference": -0.0133, "mean_absolute_difference_as_percent_of_the_mean_size": 4.2, "mean_absolute_difference_in_changes_between_members_as_percent_of_their_mean_size": 47.8}, "HSE06 against r²SCAN+rVV10": {"on_each_member's_sign": {"agree": 3, "disagree": 0}, "on_each_pair's_order": {"agree": 2, "disagree": 1}, "mean_difference": 0.163, "mean_absolute_difference_as_percent_of_the_mean_size": 9.0, "mean_absolute_difference_in_changes_between_members_as_percent_of_their_mean_size": 56.5}}}, {"quantity": "the polar phase's d33 with its plane clamped, in pm/V", "methods_and_checks": ["DFT, for one domain at 0 K, from structures that the learned potential PET-MAD proposed. Each functional has its own relaxations. Signs are for an axis along the polarisation, as counted from the fluorite structure. This quantity wasn't checked against measurements in HfO2 or ZrO2."], "members": [{"member": "n = 0 (Zr32O64)", "r²SCAN+rVV10": -4.43, "r²SCAN": -3.9, "PBEsol": -4.29, "LDA": -4.76, "HSE06": -3.56}, {"member": "n = 1 (Zr30SrWO64)", "r²SCAN+rVV10": -5.35, "r²SCAN": -5.28, "PBEsol": -5.0, "LDA": -5.43, "HSE06": -5.21}, {"member": "n = 2 (Zr28Sr2W2O64)", "note": "Its own record lists a doubt. The polar phase's softest strain has a modulus of 71 GPa in r²SCAN+rVV10, 43 GPa in r²SCAN, 68 GPa in PBEsol, 75 GPa in LDA and 50 GPa in HSE06, so the constants d that involve it are uncertain.", "r²SCAN+rVV10": -6.38, "r²SCAN": -8.64, "PBEsol": -5.65, "LDA": -6.08, "HSE06": -5.37}], "agreement": {"margin": 0.05, "all methods": {"on_each_member's_sign": {"agree": 3, "disagree": 0}, "on_each_pair's_order": {"agree": 3, "disagree": 0}}, "r²SCAN against r²SCAN+rVV10": {"on_each_member's_sign": {"agree": 3, "disagree": 0}, "on_each_pair's_order": {"agree": 3, "disagree": 0}, "mean_difference": -0.553, "mean_absolute_difference_as_percent_of_the_mean_size": 17.7, "mean_absolute_difference_in_changes_between_members_as_percent_of_their_mean_size": 143.1}, "PBEsol against r²SCAN+rVV10": {"on_each_member's_sign": {"agree": 3, "disagree": 0}, "on_each_pair's_order": {"agree": 3, "disagree": 0}, "mean_difference": 0.407, "mean_absolute_difference_as_percent_of_the_mean_size": 7.5, "mean_absolute_difference_in_changes_between_members_as_percent_of_their_mean_size": 30.3}, "LDA against r²SCAN+rVV10": {"on_each_member's_sign": {"agree": 3, "disagree": 0}, "on_each_pair's_order": {"agree": 3, "disagree": 0}, "mean_difference": -0.0367, "mean_absolute_difference_as_percent_of_the_mean_size": 4.4, "mean_absolute_difference_in_changes_between_members_as_percent_of_their_mean_size": 32.3}, "HSE06 against r²SCAN+rVV10": {"on_each_member's_sign": {"agree": 3, "disagree": 0}, "on_each_pair's_order": {"agree": 3, "disagree": 0}, "mean_difference": 0.673, "mean_absolute_difference_as_percent_of_the_mean_size": 12.5, "mean_absolute_difference_in_changes_between_members_as_percent_of_their_mean_size": 44.6}}}, {"quantity": "the tetragonal phase's mean static permittivity", "methods_and_checks": ["DFT, for one domain at 0 K, from structures that the learned potential PET-MAD proposed. Each functional has its own relaxations. Against measurements, the static permittivity of stress-free cells in r²SCAN+rVV10 had errors of −31 to +145% (8 values) in HfO2 and its alloys and −11 to +27% (6 values) in ZrO2 and its alloys."], "members": [{"member": "n = 0 (Zr32O64)", "r²SCAN+rVV10": 48.7, "r²SCAN": 56.8, "PBEsol": 51.5, "LDA": 40.2, "HSE06": 52.3}, {"member": "n = 1 (Zr30SrWO64)", "r²SCAN+rVV10": 44.5, "r²SCAN": 64.3, "PBEsol": 47.9, "LDA": 39.6}, {"member": "n = 2 (Zr28Sr2W2O64)", "note": "In r²SCAN and HSE06 the tetragonal cell has distorted with the cell's own period, and only 50 to 75% of the Hf and Zr that could have eight bonds keep them. That can halve its permittivity. The other methods are in a less distorted form.", "r²SCAN+rVV10": 40.7, "r²SCAN": 50.6, "PBEsol": 43.9, "LDA": 36.6, "HSE06": 43.8}], "agreement": {"margin": 0.4, "all methods": {"on_each_member's_sign": {"agree": 3, "disagree": 0}, "on_each_pair's_order": {"agree": 2, "disagree": 1}}, "r²SCAN against r²SCAN+rVV10": {"on_each_member's_sign": {"agree": 3, "disagree": 0}, "on_each_pair's_order": {"agree": 2, "disagree": 1}, "mean_difference": 12.6, "mean_absolute_difference_as_percent_of_the_mean_size": 28.2, "mean_absolute_difference_in_changes_between_members_as_percent_of_their_mean_size": 146.3}, "PBEsol against r²SCAN+rVV10": {"on_each_member's_sign": {"agree": 3, "disagree": 0}, "on_each_pair's_order": {"agree": 3, "disagree": 0}, "mean_difference": 3.13, "mean_absolute_difference_as_percent_of_the_mean_size": 7.0, "mean_absolute_difference_in_changes_between_members_as_percent_of_their_mean_size": 7.5}, "LDA against r²SCAN+rVV10": {"on_each_member's_sign": {"agree": 3, "disagree": 0}, "on_each_pair's_order": {"agree": 3, "disagree": 0}, "mean_difference": -5.83, "mean_absolute_difference_as_percent_of_the_mean_size": 13.1, "mean_absolute_difference_in_changes_between_members_as_percent_of_their_mean_size": 55.0}, "HSE06 against r²SCAN+rVV10": {"on_each_member's_sign": {"agree": 2, "disagree": 0}, "on_each_pair's_order": {"agree": 1, "disagree": 0}, "mean_difference": 3.35, "mean_absolute_difference_as_percent_of_the_mean_size": 7.5, "mean_absolute_difference_in_changes_between_members_as_percent_of_their_mean_size": 6.2}}}, {"quantity": "the monoclinic phase's mean static permittivity", "methods_and_checks": ["DFT, for one domain at 0 K, from structures that the learned potential PET-MAD proposed. Each functional has its own relaxations. Against measurements, the static permittivity of stress-free cells in r²SCAN+rVV10 had errors of −31 to +145% (8 values) in HfO2 and its alloys and −11 to +27% (6 values) in ZrO2 and its alloys."], "members": [{"member": "n = 0 (Zr32O64)", "r²SCAN+rVV10": 19.8, "r²SCAN": 20.1, "PBEsol": 20.6, "LDA": 19.5, "HSE06": 19.2}, {"member": "n = 1 (Zr30SrWO64)", "r²SCAN+rVV10": 20.7, "r²SCAN": 21.1, "PBEsol": 21.5, "LDA": 20.2, "HSE06": 20.3}, {"member": "n = 2 (Zr28Sr2W2O64)", "r²SCAN+rVV10": 21.6, "r²SCAN": 22.7, "PBEsol": 22.6, "LDA": 21.0, "HSE06": 22.4}], "agreement": {"margin": 0.2, "all methods": {"on_each_member's_sign": {"agree": 3, "disagree": 0}, "on_each_pair's_order": {"agree": 3, "disagree": 0}}, "r²SCAN against r²SCAN+rVV10": {"on_each_member's_sign": {"agree": 3, "disagree": 0}, "on_each_pair's_order": {"agree": 3, "disagree": 0}, "mean_difference": 0.6, "mean_absolute_difference_as_percent_of_the_mean_size": 2.9, "mean_absolute_difference_in_changes_between_members_as_percent_of_their_mean_size": 44.4}, "PBEsol against r²SCAN+rVV10": {"on_each_member's_sign": {"agree": 3, "disagree": 0}, "on_each_pair's_order": {"agree": 3, "disagree": 0}, "mean_difference": 0.867, "mean_absolute_difference_as_percent_of_the_mean_size": 4.2, "mean_absolute_difference_in_changes_between_members_as_percent_of_their_mean_size": 11.1}, "LDA against r²SCAN+rVV10": {"on_each_member's_sign": {"agree": 3, "disagree": 0}, "on_each_pair's_order": {"agree": 3, "disagree": 0}, "mean_difference": -0.467, "mean_absolute_difference_as_percent_of_the_mean_size": 2.3, "mean_absolute_difference_in_changes_between_members_as_percent_of_their_mean_size": 16.7}, "HSE06 against r²SCAN+rVV10": {"on_each_member's_sign": {"agree": 3, "disagree": 0}, "on_each_pair's_order": {"agree": 3, "disagree": 0}, "mean_difference": -0.0667, "mean_absolute_difference_as_percent_of_the_mean_size": 2.9, "mean_absolute_difference_in_changes_between_members_as_percent_of_their_mean_size": 77.8}}}]}